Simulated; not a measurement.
{"formula": "MnS2", "space_group": "Fd-3m", "property": "magnetic ground state among collinear orders", "method": {"name": "r²SCAN", "program": "dft", "known_error": "On metals of V to Ni other than oxides and halides in our tests, it told rightly whether a magnet has a net moment or is an antiferromagnet in 82 of 96, made strong magnets' net moments 14% too large on average, and gave moments to 13 of 22 that have no magnetic order. Its competing phases and elements may have used any of our builds. Put on one zero, their energies agreed within 0.13 meV per atom in nine of ten, but about one magnetic run in fifty ended in another state."}, "notes": ["The moments are spins alone, and a site's is that within a sphere whose radius is about 0.4 of its atom's shortest bond.", "The polarisation is averaged over about 0.1 eV.", "Moments that are too large can reverse the polarisation's sign, as they do in iron.", "In our tests r²SCAN made most magnetic metals' net moments too large, a few by over half. A weak moment can be several times too large, and even a large one may not be real.", "r²SCAN's large moments on Mn made several metals' volumes over 5% too large in our tests."], "caution": "Some of these results are doubtful; see the notes after them.", "structure": {"origin_choice": 2, "cell": {"a": 9.627}, "sites": [["Mn", "16c", 0, 0, 0], ["S", "32e", 0.2435, 0.2435, 0.2435]], "relaxed_in": "r²SCAN", "starting_structure": "a calculated one from the Materials Project"}, "values": {"magnetic_order": "ferromagnetic", "kind_of_order_is_decided_in_this_method": true, "net_moment_μB_per_formula_unit": 3.0, "magnetisation_T": 0.63, "site_moments_μB": {"Mn": 3.04, "S": -0.1}, "spin_polarisation_at_fermi_level_percent": 29, "list_of_orders": [{"order": "parallel spins", "energy_meV_per_magnetic_atom": 0}, {"order": "spins opposed in 1/4 of the Mn–Mn pairs at 3.40 Å and half at 5.90 Å", "energy_meV_per_magnetic_atom": 7.9}, {"order": "spins opposed in 1/3 of the Mn–Mn pairs at 3.40 Å and 2/3 at 5.90 Å", "energy_meV_per_magnetic_atom": 10.0}, {"order": "spins opposed in 2/3 of the Mn–Mn pairs at 3.40 Å and 1/3 at 5.90 Å", "energy_meV_per_magnetic_atom": 34}]}, "measured": ["Measured on MnS2 (Pa-3): ordered moment 5 μB (for Mn, 4.2 K).", "Measured on MnS2 (pyrite, Pa-3): ordered moment 5 μB (for Mn)."], "ground_state": {"method": "r²SCAN", "program": "dft", "energy_above_hull_meV_per_atom": 9}, "notes_on_the_results": {"notes": ["By their coarse meshes of k-points, the list's energies can be several meV off.", "The crystal lies 9 meV per atom above another structure of this formula, one built by analogy with a form of VS₂, in space group P-3m1.", "This is the lowest state found from five collinear starts. The list's distances and energies, per Mn, are from rougher runs with fewer k-points, on the structure relaxed from parallel spins. With the two compared states relaxed and with the full k-points, the best other state lies 5.5 meV per Mn higher. The gap depends on the magnetic order: on the k-points of the final runs in r²SCAN, an order with opposed spins at +5.5 meV per Mn has a gap of about 0.4 eV, where the given order has none. The list leaves out further states, from +56 up.", "It isn't a half-metal: the majority spin has a gap of 0.21 eV, but the bands that touch have opposite spins.", "The ground state's bands, in r²SCAN, touch or overlap only slightly, and that functional can close a real gap."]}}